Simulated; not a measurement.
{"formula": "RbTl2UI8", "space_group": "P-1", "property": "orbital make-up of the electronic states", "method": {"name": "r²SCAN+U (U = 1 eV on uranium), with Löwdin's projections of the states", "program": "dft", "known_error": "We haven't tested it with a U on an f shell, and without a U another choice of orbitals often changes a share by 10 to 60% of itself, and typically moves a centre by 0.1 eV, or by 0.3 for an early metal's d and 0.7 for a metal's p."}, "notes": ["The DFT code projects the states on free atoms' orbitals, made orthogonal by Löwdin's method, and our own script averages over energy, so counts and shares are approximate.", "A shell's centre is the mean energy of the middle 80% of its filled states, over all its element's atoms, and its marks are the means around their 10% and 90% points. Its count includes its share of the bonds, so a formally empty shell has one too.", "Energies are from the valence-band top, and states are counted down to −12 eV, or −17 for Rb 4p, Tl 6s, Tl 6p, U 6d and I 5p. A shell may have gaps between its marks, so its centre is a mean and needn't be a level. Weight in a distant band can pull a mark far out, and the centre too.", "The U lowers the filled states of the shell that it acts on and raises the empty ones, so these figures depend on its size.", "In reality the 5f states of U are much changed by spin–orbit coupling and by correlation, which are left out, so their figures are only a rough guide.", "The shares of the highest filled and the lowest empty state are means over any states that are degenerate with them. Those within 0.3 eV can differ, since a flatter band nearby can outweigh that state.", "The rest of the states lies in shells that aren't named, such as most elements' outer s, or in no orbital, as between the atoms. Most metals' empty p shells aren't projected on, so their neighbours' counts and shares take in part of that weight.", "The d shell of U is wide enough to take in part of the neighbours' states, so its weight in the filled states can be too high.", "These states are calculated without spin–orbit coupling, which would split I 5p, Rb 4p and Tl 6p.", "The remaining notes are on the crystal's structure and ground state.", "The ground state's moments on uranium are the spins alone, without the orbital moments that spin–orbit coupling brings. The real moments on uranium, and their order, may be quite different, or they may vanish.", "In our tests on UO₂, CeO₂ and CeF₃, the gap in r²SCAN+U was about 1 to 3 eV too narrow (against the measured gaps in Chen and Kaltsoyannis, J. Phys. Chem. C 126, 11426, 2022; Lukens et al., Chemical Science, 2023; and Itoh et al., Journal of Luminescence, 2009).", "r²SCAN+U can choose the wrong magnetic order, or give one to a crystal that really has none."], "caution": "The crystal's structure or ground state is in some doubt; see the notes after the results.", "structure": {"cell": {"a": 7.706, "b": 7.84, "c": 9.996, "alpha": 94.7, "beta": 106.86, "gamma": 92.63}, "sites": [["Rb", "1a", 0, 0, 0], ["Tl", "2i", 0.4021, 0.4884, 0.7485], ["U", "1b", 0, 0, 0.5], ["I", "2i", 0.1178, 0.6806, 0.3968], ["I", "2i", 0.2376, 0.1906, 0.3691], ["I", "2i", 0.3081, 0.0232, 0.7613], ["I", "2i", 0.2491, 0.6073, 0.0041]], "relaxed_in": "r²SCAN+U (U = 1 eV on uranium)", "starting_structure": "a calculated one from the Alexandria database"}, "values": {"filled_shells": {"Rb 4p": {"electrons_per_atom": 6.0, "centre_eV": -10.55, "lower_mark_eV": -10.6, "upper_mark_eV": -10.4}, "Tl 6s": {"electrons_per_atom": 2.0, "centre_eV": -4.14, "lower_mark_eV": -4.8, "upper_mark_eV": -0.7}, "Tl 6p": {"electrons_per_atom": 0.9, "centre_eV": null, "lower_mark_eV": null, "upper_mark_eV": -0.4}, "U 6d": {"electrons_per_atom": 2.6, "centre_eV": null, "lower_mark_eV": null, "upper_mark_eV": -2.0}, "U 5f": {"electrons_per_atom": 2.8, "centre_eV": -1.62, "lower_mark_eV": -2.0, "upper_mark_eV": -1.0}, "I 5p": {"electrons_per_atom": 5.2, "centre_eV": -1.68, "lower_mark_eV": -3.0, "upper_mark_eV": -0.5}}, "shares_within_0.3_eV_of_the_valence_band_top_percent": {"I 5p": 84, "Tl 6s": 7, "Tl 6p": 5, "U 5f": 2, "the rest": 1}, "shares_within_0.3_eV_of_the_conduction_band_bottom_percent": {"U 5f": 64, "I 5p": 34, "the rest": 2}, "shares_of_the_highest_filled_state_percent": {"I 5p": 92, "Tl 6p": 3, "Tl 6s": 2, "U 6d": 1, "the rest": 1}, "shares_of_the_lowest_empty_state_percent": {"U 5f": 66, "I 5p": 32, "Tl 6p": 1, "the rest": 2}}, "ground_state": {"method": "r²SCAN+U", "program": "dft", "energy_above_hull_meV_per_atom": 83, "magnetic_order": "antiferromagnetic"}, "notes_on_the_results": {"notes": ["Part of Tl 6p lies far down, among the s bands, which pull its lower mark down to −11.6 eV, and can pull its centre too, which comes out at −2.92 eV, so neither is given as a value.", "Part of U 6d lies far down, among the s bands, which pull its lower mark down to −12.2 eV, and can pull its centre too, which comes out at −3.83 eV, so neither is given as a value.", "The highest energy at which Rb 4p holds most of the states is −10.51 eV, with no empty range between that and the next filled states.", "The remaining notes are on the crystal's structure and ground state.", "The crystal's relaxation moved far from the starting structure.", "The electrons with a U may settle in several states, and this is the lowest that a search found in this cell.", "The ground state's band edges weren't searched for again with spin–orbit coupling, so its gap with that may be too wide."]}, "run_times": {"this_property": ["r²SCAN+U single point with density of states (24 atoms, 3×3×3 k-mesh, 6×6×6 k-mesh for the density of states, spin-polarised): 11 min on 16 vCPUs (Intel Xeon)."]}}